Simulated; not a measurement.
{"material": "amorphous Zr₆₇Ir₂₇Si₆", "family": "amorphous metals", "design": {"base": "Zr", "second": "Ir", "second_percent": 27, "third": "Si", "third_percent": 6, "fourth": null, "fourth_percent": 0}, "nominal_atomic_percent": {"Ir": 27.0, "Si": 6.0, "Zr": 67.0}, "method": "One cell of this glass, which learned potentials quenched from the melt and DFT then relaxed. One cell's values scatter about the glass's. So fast a quench leaves more disorder than a real glass has, and the composition may really crystallise or unmix. VASP then calculated the cells in r²SCAN at one k-point, without spin. A cell counts as relaxed if no force is over 0.15 eV/Å. For the moduli, our DFT code relaxed the atoms of this cell further, to a tolerance of 0.01 eV/Å, in r²SCAN at one k-point, at VASP's volume and with spin treated as in VASP. No atom moved by more than 0.04 Å. Our DFT code then relaxed the atoms again under each of six strains, at ±1%. A cell gives no moduli if an atom then moves by over 0.15 Å. One k-point is coarse for a metal, so a finer mesh could move the moduli either way. The moduli are Voigt's averages, an upper bound. Neighbours are counted within the mean of their solid-angle shells, and their means are over the atoms. The mean bond length averages each kind of bond's median. The formation energy is from the elements' crystals and molecules, whose runs had their own cutoff and k-meshes, with no correction.", "check_against_measurements": {"summary": "Against measurements on amorphous metals, this method's mean error, and its root-mean-square error in a change, were: density 3% high and 9% (31 cases); Young's modulus 9% low and 17% (58 cases, and 2 with no value). Over amorphous materials of all sorts, they were 1% high and 2% for 50 bond lengths, and 1% high and 13% for 53 coordination numbers. No formation energy or thermal conductivity was compared. Magnetisations were compared almost only for alloys rich in Fe, Co and Ni. The spins start parallel, so a dilute alloy can keep a moment here and really be no ferromagnet, as Co₄₅Y₅₅ did, with 0.12 T. Moduli for which DFT relaxed the atoms under strain, as here, weren't compared with measurements. In those that were, a learned potential proposed how the atoms shift, which relaxes them less fully, and so gives stiffer values. So this record's method is probably further below measured moduli, on average, than that comparison shows.", "properties": {"density": {"bar": "missed, with an error in a change of 9%, against a bar of 5.5% and 80% for predicting no change", "least_change_taken_as_resolved": "10%"}, "Young's modulus": {"bar": "unchecked", "least_change_taken_as_resolved": "22%"}}}, "atoms_in_the_cell": {"Ir": 26, "Si": 6, "Zr": 65}, "density_g_per_cm3": 9.381, "youngs_modulus_gpa": 93.986, "mean_coordination": 12.206, "mean_bond_length_angstrom": 3.066, "formation_energy_ev_per_atom": -0.597, "bulk_modulus_gpa": 126.001, "shear_modulus_gpa": 34.16, "failures": [], "structure_from_the_learned_potential": {"cubic_cell_side_angstrom": 12.533, "positions_angstrom": {"Ir": [[7.669, 3.395, 5.901], [7.95, 7.36, 4.043], [2.169, 5.898, 4.824], [8.756, 7.508, 7.059], [9.538, 5.041, 2.707], [8.798, 0.351, 9.436], [2.586, 0.631, 12.28], [12.508, 2.45, 8.804], [1.829, 8.3, 11.662], [2.673, 0.684, 5.648], [5.432, 6.287, 9.122], [3.421, 10.152, 2.859], [11.253, 11.818, 4.434], [5.766, 0.009, 2.673], [3.781, 4.681, 0.124], [1.261, 5.098, 8.809], [12.474, 3.887, 0.066], [5.339, 10.862, 8.198], [4.847, 4.426, 5.333], [6.276, 9.339, 12.215], [12.124, 9.229, 4.348], [4.773, 2.893, 2.599], [12.025, 9.606, 10.014], [9.466, 6.571, 11.269], [1.939, 8.829, 6.351], [9.94, 0.549, 2.337]], "Si": [[1.508, 0.762, 9.754], [6.024, 4.05, 0.784], [11.553, 11.048, 12.124], [6.156, 7.018, 2.29], [10.981, 5.785, 0.778], [4.504, 0.554, 7.226]], "Zr": [[0.083, 4.722, 3.404], [0.018, 1.02, 12.35], [0.182, 1.312, 3.464], [9.843, 2.255, 4.632], [1.88, 3.313, 10.867], [10.998, 7.282, 3.116], [2.109, 2.937, 1.417], [3.167, 0.456, 2.86], [9.93, 12.215, 6.582], [12.26, 5.986, 10.818], [11.08, 5.054, 8.294], [7.117, 0.191, 7.319], [9.524, 0.418, 12.134], [8.021, 12.024, 4.18], [1.436, 8.071, 8.868], [7.463, 11.478, 0.93], [5.079, 3.922, 10.448], [4.302, 11.086, 0.499], [3.907, 8.162, 1.033], [7.221, 8.199, 9.266], [6.589, 6.098, 6.508], [9.62, 9.279, 5.122], [9.643, 5.351, 5.482], [6.764, 11.37, 10.444], [10.456, 7.795, 9.066], [8.693, 7.589, 1.211], [9.22, 9.699, 11.428], [2.601, 3.143, 4.628], [0.971, 10.859, 1.654], [6.598, 9.608, 2.954], [9.508, 2.527, 7.777], [1.384, 6.121, 0.818], [2.676, 2.495, 7.913], [4.384, 8.48, 7.458], [4.676, 7.761, 4.508], [12.482, 3.681, 6.23], [5.625, 1.76, 4.889], [6.948, 9.441, 6.093], [7.401, 2.189, 10.666], [3.34, 5.553, 7.247], [11.454, 12.351, 9.561], [10.236, 10.406, 2.037], [1.471, 11.077, 4.758], [10.681, 2.909, 1.612], [10.632, 3.06, 10.649], [5.839, 3.104, 7.781], [0.135, 0.749, 6.67], [2.502, 11.215, 7.937], [12.082, 10.088, 7.179], [1.569, 10.911, 11.044], [8.074, 5.097, 9.345], [9.112, 10.33, 8.438], [4.243, 0.655, 9.948], [8.519, 4.508, 0.096], [4.735, 11.131, 5.195], [7.619, 1.977, 2.024], [1.691, 8.041, 3.32], [7.003, 4.734, 3.559], [0.015, 6.929, 6.03], [5.005, 1.545, 0.224], [3.167, 6.27, 10.632], [3.888, 5.468, 2.731], [4.311, 9.229, 10.401], [11.785, 8.399, 0.155], [6.268, 6.592, 11.989]]}}, "structure_relaxed_by_dft": {"cubic_cell_side_angstrom": 12.523, "positions_angstrom": {"Ir": [[7.704, 3.026, 5.955], [7.923, 7.248, 4.068], [1.984, 5.733, 4.809], [8.759, 7.571, 7.025], [9.597, 4.923, 2.802], [8.838, 0.342, 9.397], [2.667, 0.657, 12.255], [12.486, 2.47, 8.771], [1.928, 8.462, 12.09], [2.625, 0.646, 5.628], [5.394, 6.306, 9.064], [3.542, 10.127, 2.904], [11.187, 11.775, 4.417], [5.716, 12.499, 2.673], [3.798, 4.812, 0.159], [1.423, 5.052, 8.842], [12.492, 3.868, 0.049], [5.361, 10.854, 8.193], [4.778, 4.261, 5.426], [6.305, 9.395, 12.156], [12.144, 9.203, 4.351], [4.697, 2.826, 2.677], [11.9, 9.701, 9.852], [9.402, 6.52, 11.296], [1.971, 8.913, 6.388], [9.924, 0.508, 2.324]], "Si": [[1.529, 0.795, 9.78], [5.95, 4.316, 1.106], [11.507, 11.006, 12.046], [6.205, 6.765, 2.292], [10.932, 5.728, 0.756], [4.454, 0.527, 7.25]], "Zr": [[12.416, 4.642, 3.383], [0.044, 0.961, 12.358], [0.15, 1.227, 3.311], [9.89, 2.359, 4.529], [1.968, 3.317, 10.871], [11.036, 7.306, 3.067], [2.107, 2.954, 1.374], [3.092, 0.427, 2.703], [9.85, 12.331, 6.478], [12.351, 6.039, 10.851], [11.24, 5.103, 8.338], [7.08, 0.272, 7.332], [9.517, 0.44, 12.131], [7.89, 11.998, 4.164], [1.356, 8.16, 8.898], [7.44, 11.534, 0.941], [5.299, 4.046, 10.632], [4.305, 11.081, 0.458], [4.03, 8.085, 1.108], [7.189, 8.215, 9.182], [6.542, 6.111, 6.544], [9.605, 9.31, 5.037], [9.67, 5.31, 5.609], [6.758, 11.423, 10.404], [10.366, 7.777, 9.136], [8.744, 7.546, 1.28], [9.097, 9.646, 11.445], [2.482, 3.026, 4.534], [1.089, 10.487, 1.508], [6.667, 9.469, 2.929], [9.633, 2.569, 7.767], [1.358, 6.145, 0.885], [2.623, 2.528, 7.845], [4.385, 8.532, 7.472], [4.68, 7.772, 4.541], [12.421, 3.739, 6.215], [5.518, 1.673, 4.921], [6.94, 9.454, 6.067], [7.428, 2.168, 10.559], [3.293, 5.741, 7.127], [11.466, 12.428, 9.484], [10.227, 10.383, 1.982], [1.504, 11.034, 4.662], [10.613, 2.842, 1.49], [10.616, 3.079, 10.658], [5.767, 3.167, 7.777], [0.072, 0.798, 6.535], [2.44, 11.234, 7.912], [12.009, 10.112, 7.113], [1.58, 10.873, 10.97], [8.171, 5.051, 9.337], [9.061, 10.372, 8.371], [4.248, 0.757, 9.951], [8.381, 4.399, 0.05], [4.736, 11.091, 5.162], [7.573, 2.014, 2.066], [1.75, 7.965, 3.367], [7.081, 4.614, 3.742], [12.505, 6.993, 6.03], [5.079, 1.659, 0.244], [3.205, 6.383, 10.614], [3.866, 5.401, 2.853], [4.292, 9.307, 10.4], [11.728, 8.348, 0.046], [6.469, 6.729, 11.91]]}}, "run_times": ["tight r²SCAN relaxation in our DFT code, 6 runs (97 to 103 atoms): 45 to 199 s each on 16 vCPUs (AMD EPYC, Intel Xeon).", "r²SCAN relaxations in our DFT code at a strain of each sign, 20 runs (97 to 103 atoms): 94 to 331 s each on 16 vCPUs (AMD EPYC, Intel Xeon)."]}